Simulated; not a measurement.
{"material": "amorphous SiO₂/largely crystalline HfO₂ with an oxide layer of 75% W and 25% Ge", "family": "dipole layers between amorphous silica and largely crystalline hafnia", "design": {"dopant": "W", "codopant": "Ge", "share": 25}, "added_cations_1e14_per_cm2": {"Ge": 1.81, "W": 5.44}, "method": "Learned potentials made this structure. NEP89 quenched the two films, and PET-MAD relaxed them, and then, with every mass set to 25 u, melted the middle of the stack at 5000 K, held it at 3200 K for 4.5 ps, cooled it to 1400 K in 9 ps and then to 100 K, and relaxed it. r²SCAN at 500 eV (PAW, Γ point, dipole correction) then relaxed it for up to 12 steps, towards 0.12 eV/Å. Atoms tagged 0 stayed where the potentials put them, and those tagged 2 moved as one body. The undoped stacks' and crystalline oxides' values were calculated beforehand in the DFT code, with the same PAW files. A threshold shift is the vacuum step of a blank, which is the same stack with a layer of HfO₂, less this stack's.", "check_against_measurements": "This method missed its check: for six elements, differences between mean shifts were 0.32 V off, where 0.25 was allowed and predicting no change gives 0.44. That supports a large change's direction, and not its size. The other quantities are unchecked. No measured shift was compared for Ge. No measured shift was compared for W.", "limits": "There is no silicon channel, gate metal or fixed charge, and the layer was put at the interface by hand. The potentials have no explicit long-range electrostatics. PET-MAD's energies favour large dipoles more than r²SCAN's do, so it probably exaggerates differences between layers. The slab's free faces can set its gap. The melt's height is fixed by an assumed volume for each oxide, which the added thickness mostly repeats.", "note": "This is one small glass. Its step scatters from glass to glass by 0.6 to 1.2 V, depending on the layer, so only the mean of many is a prediction. A state's shares are as the DFT code divides it among the atoms, and another division would give other shares.", "zero_of_the_shifts": "The blank only adds HfO₂ to HfO₂, which should shift nothing, yet its vacuum step lies 0.26 ± 0.05 V from that of the stack with no layer, for an unknown cause. So the zero of these shifts is unsure by about that much, and those from the blank were mostly more negative than the measured ones.", "threshold_shift_of_all_cells_V": {"mean": -0.291, "standard_error": 0.09, "cells": 120, "mean_from_the_stack_with_no_layer": -0.028}, "r2SCAN": {"vacuum_step_hafnia_less_silica_eV": -2.039, "slab_gap_eV": 2.966, "highest_filled_state_shares": {"O": 0.94, "Si": 0.0, "Hf": 0.06, "W": 0.0, "Ge": 0.0}, "lowest_empty_state_shares": {"O": 0.38, "Si": 0.0, "Hf": 0.05, "W": 0.55, "Ge": 0.02}, "threshold_shift_V": 0.184, "largest_force_left_eV_per_angstrom": 0.113, "dopants": {"Ge": {"effective_coordination_number": 3.93, "oxygen_bond_angstrom": 1.755, "share_of_its_oxygens_on_Si": 0.12, "share_of_its_oxygens_on_Hf": 0.5}, "W": {"effective_coordination_number": 4.52, "oxygen_bond_angstrom": 1.825, "share_of_its_oxygens_on_Si": 0.19, "share_of_its_oxygens_on_Hf": 0.44}}, "Si_O_Si_bridges": 44, "oxygens_on_one_Si": 8, "O_O_bonds": 0}, "structure_from_the_learned_potentials": {"cell_angstrom": [10.5, 10.5, 30.0], "elements": "O O O O O O O O O O Si O O Si O Si O Si Si Si O O Si O Si Si O O O O O O O O O Si Si Si Si O O O O Si Si Si Si O O O O O O Si O Si Si Si O Si Si O O O Si O O O O O O O Hf O O Hf O O O Hf Hf O Hf O Hf Hf Hf Hf O Hf O O Hf O O O Hf Hf Hf O O O O O O O O O O O O Hf Hf O Hf Hf O O O Hf O O Hf O O O O O Hf O O O O O O Hf O O Hf O O O O Hf W O O O O W Ge O O O Ge W W O O O W O O O O O O O O O O O W O", "tags": "000000101001100110010111001110000001011111110011010100101011101010111111111211222211112211212122112222211112221211221211111121212122122122112222111111111111111111111111111111", "positions_angstrom": [[5.554, 1.892, 6.058], [6.562, 4.452, 5.55], [10.26, 9.547, 7.495], [0.335, 1.472, 8.614], [4.855, 10.169, 7.422], [3.696, 0.195, 5.082], [0.375, 3.259, 12.463], [0.95, 10.071, 5.169], [1.839, 8.115, 11.939], [6.982, 8.707, 7.523], [5.445, 3.518, 6.352], [3.75, 6.935, 13.386], [4.662, 0.886, 11.389], [2.313, 3.588, 5.986], [0.058, 5.784, 7.761], [3.423, 7.421, 9.374], [1.963, 5.402, 12.274], [0.138, 5.9, 6.146], [1.889, 1.726, 8.218], [4.14, 7.348, 14.882], [4.656, 7.613, 8.328], [2.241, 6.525, 8.743], [2.804, 6.783, 12.116], [8.021, 3.495, 9.014], [2.177, 0.62, 5.542], [10.296, 10.442, 8.824], [7.975, 7.387, 10.227], [2.194, 0.266, 11.589], [9.514, 0.8, 12.906], [8.821, 9.131, 5.465], [3.919, 3.954, 5.894], [5.776, 3.847, 7.942], [0.394, 7.495, 5.797], [2.238, 0.575, 7.15], [6.264, 9.827, 5.282], [6.082, 0.288, 10.84], [7.304, 8.705, 5.91], [3.183, 1.441, 11.022], [0.816, 5.867, 9.193], [8.342, 3.107, 13.203], [8.733, 0.516, 9.052], [6.3, 5.402, 10.058], [2.909, 8.929, 9.724], [1.519, 4.0, 11.567], [7.601, 5.665, 5.992], [6.919, 4.729, 8.746], [8.56, 9.986, 12.779], [7.142, 10.344, 12.027], [7.612, 5.646, 7.615], [3.762, 6.703, 10.795], [9.173, 5.46, 5.546], [8.35, 9.43, 14.327], [2.057, 3.175, 7.533], [10.387, 9.056, 5.953], [0.464, 9.646, 10.038], [5.102, 0.3, 5.938], [9.326, 7.448, 11.119], [5.566, 8.991, 8.288], [1.034, 4.476, 10.051], [1.839, 9.361, 10.877], [8.193, 1.982, 9.646], [7.103, 7.134, 5.455], [9.396, 8.842, 11.957], [1.957, 2.213, 5.12], [9.526, 2.35, 12.396], [1.336, 4.87, 5.636], [5.815, 9.559, 9.797], [8.786, 6.329, 12.226], [2.756, 2.923, 11.551], [0.057, 6.9, 10.222], [2.942, 1.539, 9.419], [6.695, 1.585, 10.098], [4.658, 3.453, 18.945], [8.288, 1.838, 21.279], [4.761, 7.06, 21.215], [1.315, 7.248, 23.386], [8.268, 6.866, 21.214], [4.879, 1.346, 21.212], [8.315, 5.882, 24.862], [10.065, 4.583, 24.491], [4.818, 1.999, 23.389], [4.818, 5.879, 24.858], [9.978, 5.72, 20.747], [8.412, 9.763, 20.777], [1.185, 2.993, 19.567], [1.517, 8.215, 19.393], [6.563, 9.831, 24.488], [6.568, 4.586, 24.489], [5.604, 6.93, 15.35], [6.796, 0.438, 20.787], [6.564, 8.359, 23.096], [2.7, 4.373, 18.907], [1.314, 1.997, 23.39], [1.311, 7.047, 21.195], [1.314, 8.688, 24.911], [8.313, 0.63, 24.865], [6.448, 6.037, 16.942], [9.954, 0.39, 20.858], [10.063, 9.833, 24.489], [3.066, 3.108, 23.104], [10.066, 3.109, 23.103], [8.312, 8.688, 24.908], [4.819, 3.439, 24.915], [8.331, 5.552, 17.523], [1.849, 8.854, 17.53], [1.135, 2.421, 17.47], [4.662, 4.492, 20.768], [4.812, 0.63, 24.861], [10.065, 8.358, 23.099], [3.065, 8.36, 23.099], [1.128, 1.37, 14.861], [8.315, 7.247, 23.384], [2.947, 5.571, 20.8], [5.168, 2.966, 13.635], [4.814, 7.247, 23.384], [3.066, 4.583, 24.491], [1.356, 1.758, 21.278], [1.316, 5.878, 24.859], [3.122, 6.889, 19.196], [6.667, 5.539, 20.78], [0.762, 5.366, 16.9], [10.083, 4.271, 19.235], [2.703, 5.101, 16.922], [10.052, 1.714, 19.397], [8.316, 3.44, 24.915], [1.072, 9.858, 20.386], [10.062, 5.83, 22.903], [3.116, 1.953, 19.337], [8.315, 1.996, 23.39], [6.075, 6.666, 19.052], [1.315, 3.437, 24.918], [3.058, 0.581, 22.904], [1.285, 4.467, 21.053], [3.065, 5.832, 22.904], [10.061, 0.581, 22.905], [3.037, 0.589, 20.782], [4.815, 8.687, 24.912], [6.562, 0.581, 22.904], [8.421, 3.029, 19.457], [5.932, 9.246, 20.081], [1.312, 0.628, 24.863], [6.567, 5.831, 22.901], [6.568, 3.11, 23.101], [3.064, 9.834, 24.489], [4.831, 8.014, 19.493], [4.735, 4.944, 17.515], [9.518, 9.979, 17.15], [8.354, 4.431, 21.009], [3.074, 6.682, 15.904], [2.136, 1.906, 16.118], [3.302, 9.286, 16.71], [7.03, 1.982, 15.177], [4.609, 8.632, 17.752], [6.089, 7.641, 12.176], [9.882, 6.281, 17.359], [6.716, 3.552, 14.046], [6.95, 1.611, 16.965], [7.022, 10.356, 16.644], [3.806, 8.95, 15.086], [3.274, 0.556, 16.656], [6.981, 6.338, 11.567], [9.21, 2.294, 10.841], [6.73, 4.566, 15.518], [5.31, 2.261, 17.367], [8.344, 2.666, 17.372], [7.047, 1.334, 19.037], [2.912, 3.502, 15.695], [6.6, 5.021, 12.8], [6.6, 4.021, 19.291], [9.719, 7.543, 16.098], [10.365, 6.991, 18.977], [3.393, 9.231, 20.055], [8.519, 8.989, 16.164], [7.363, 7.933, 17.047]]}, "structure_after_r2SCAN": {"cell_angstrom": [10.5, 10.5, 30.0], "elements": "O O O O O O O O O O Si O O Si O Si O Si Si Si O O Si O Si Si O O O O O O O O O Si Si Si Si O O O O Si Si Si Si O O O O O O Si O Si Si Si O Si Si O O O Si O O O O O O O Hf O O Hf O O O Hf Hf O Hf O Hf Hf Hf Hf O Hf O O Hf O O O Hf Hf Hf O O O O O O O O O O O O Hf Hf O Hf Hf O O O Hf O O Hf O O O O O Hf O O O O O O Hf O O Hf O O O O Hf W O O O O W Ge O O O Ge W W O O O W O O O O O O O O O O O W O", "tags": "000000101001100110010111001110000001011111110011010100101011101010111111111211222211112211212122112222211112221211221211111121212122122122112222111111111111111111111111111111", "positions_angstrom": [[5.554, 1.892, 6.058], [6.562, 4.452, 5.55], [10.26, 9.547, 7.495], [0.335, 1.472, 8.614], [4.855, 10.169, 7.422], [3.696, 0.195, 5.082], [0.329, 3.302, 12.459], [0.95, 10.071, 5.169], [1.841, 8.118, 11.932], [6.982, 8.707, 7.523], [5.445, 3.518, 6.352], [3.757, 6.907, 13.359], [4.647, 0.89, 11.382], [2.313, 3.588, 5.986], [0.058, 5.784, 7.761], [3.415, 7.433, 9.364], [1.95, 5.407, 12.266], [0.138, 5.9, 6.146], [1.889, 1.726, 8.218], [4.111, 7.416, 14.827], [4.656, 7.613, 8.328], [2.224, 6.543, 8.746], [2.796, 6.78, 12.095], [8.016, 3.503, 9.025], [2.177, 0.62, 5.542], [10.296, 10.442, 8.824], [7.966, 7.471, 10.226], [2.185, 0.268, 11.596], [9.473, 0.834, 12.925], [8.821, 9.131, 5.465], [3.919, 3.954, 5.894], [5.776, 3.847, 7.942], [0.394, 7.495, 5.797], [2.238, 0.575, 7.15], [6.264, 9.827, 5.282], [6.064, 0.296, 10.829], [7.304, 8.705, 5.91], [3.167, 1.445, 11.021], [0.802, 5.882, 9.193], [8.29, 3.136, 13.199], [8.736, 0.519, 9.062], [6.295, 5.452, 10.032], [2.909, 8.94, 9.722], [1.49, 4.011, 11.559], [7.601, 5.665, 5.992], [6.919, 4.729, 8.746], [8.529, 10.016, 12.778], [7.12, 10.367, 12.02], [7.612, 5.646, 7.615], [3.759, 6.704, 10.78], [9.173, 5.46, 5.546], [8.275, 9.462, 14.318], [2.057, 3.175, 7.533], [10.387, 9.056, 5.953], [0.461, 9.645, 10.04], [5.102, 0.3, 5.938], [9.32, 7.49, 11.123], [5.566, 8.991, 8.288], [1.011, 4.489, 10.047], [1.84, 9.367, 10.872], [8.183, 1.982, 9.643], [7.103, 7.134, 5.455], [9.392, 8.881, 11.971], [1.957, 2.213, 5.12], [9.491, 2.378, 12.405], [1.336, 4.87, 5.636], [5.81, 9.56, 9.796], [8.751, 6.377, 12.212], [2.711, 2.92, 11.546], [0.039, 6.914, 10.224], [2.935, 1.532, 9.42], [6.68, 1.592, 10.085], [4.518, 3.478, 18.864], [8.125, 1.914, 21.168], [4.58, 7.133, 21.104], [1.148, 7.31, 23.273], [8.109, 6.931, 21.102], [4.7, 1.433, 21.102], [8.148, 5.944, 24.749], [9.898, 4.645, 24.378], [4.65, 2.061, 23.276], [4.65, 5.942, 24.746], [9.819, 5.785, 20.632], [8.241, 9.846, 20.646], [1.026, 3.061, 19.455], [1.345, 8.28, 19.272], [6.396, 9.894, 24.375], [6.401, 4.648, 24.376], [5.576, 7.04, 15.328], [6.627, 0.515, 20.674], [6.396, 8.421, 22.984], [2.574, 4.419, 18.826], [1.147, 2.059, 23.278], [1.158, 7.118, 21.077], [1.147, 8.75, 24.798], [8.146, 0.692, 24.753], [6.346, 6.046, 16.887], [9.785, 0.464, 20.739], [9.896, 9.896, 24.376], [2.899, 3.171, 22.992], [9.898, 3.171, 22.99], [8.145, 8.751, 24.796], [4.651, 3.501, 24.803], [8.223, 5.538, 17.409], [1.7, 8.884, 17.405], [0.967, 2.525, 17.363], [4.513, 4.556, 20.676], [4.644, 0.692, 24.748], [9.898, 8.421, 22.986], [2.898, 8.422, 22.986], [0.968, 1.568, 14.738], [8.147, 7.309, 23.271], [2.795, 5.634, 20.683], [5.111, 3.018, 13.408], [4.647, 7.31, 23.272], [2.899, 4.645, 24.378], [1.189, 1.821, 21.169], [1.149, 5.94, 24.747], [2.963, 6.942, 19.056], [6.506, 5.606, 20.671], [0.674, 5.435, 16.822], [9.932, 4.342, 19.129], [2.613, 5.19, 16.852], [9.888, 1.79, 19.282], [8.149, 3.502, 24.803], [0.898, 9.94, 20.229], [9.895, 5.892, 22.791], [2.939, 1.985, 19.22], [8.148, 2.059, 23.278], [5.908, 6.744, 18.957], [1.147, 3.499, 24.806], [2.89, 0.643, 22.792], [1.134, 4.532, 20.95], [2.898, 5.894, 22.792], [9.894, 0.643, 22.793], [2.858, 0.646, 20.67], [4.647, 8.75, 24.799], [6.395, 0.644, 22.792], [8.257, 3.1, 19.325], [5.758, 9.319, 19.986], [1.145, 0.691, 24.75], [6.4, 5.894, 22.788], [6.401, 3.172, 22.989], [2.896, 9.897, 24.376], [4.661, 8.09, 19.378], [4.612, 4.987, 17.463], [9.415, 9.948, 17.166], [8.196, 4.499, 20.887], [3.042, 6.786, 15.875], [1.984, 2.015, 16.02], [3.132, 9.332, 16.565], [6.83, 1.979, 15.053], [4.438, 8.746, 17.662], [6.053, 7.711, 12.148], [9.759, 6.309, 17.246], [6.619, 3.606, 13.941], [6.762, 1.652, 16.834], [6.899, 10.387, 16.596], [3.734, 9.014, 14.97], [3.06, 0.601, 16.516], [6.953, 6.417, 11.525], [9.183, 2.299, 10.85], [6.524, 4.572, 15.448], [5.12, 2.299, 17.256], [8.158, 2.701, 17.246], [6.839, 1.441, 18.949], [2.826, 3.588, 15.635], [6.565, 5.103, 12.764], [6.448, 4.119, 19.169], [9.586, 7.552, 15.982], [10.207, 7.042, 18.863], [3.208, 9.268, 19.976], [8.394, 9.01, 16.159], [7.295, 7.951, 17.095]]}, "run_times": ["melt and quench of 2 cells with the learned potential PET-MAD, 64 runs (174 atoms): 2,269 to 6,109 s each on 4 vCPUs (AMD EPYC, Intel Xeon).", "r²SCAN relaxation, 127 runs (174 atoms): 127 to 1,361 s each on 16 vCPUs (AMD EPYC, Intel Xeon).", "HSE06 single point, 4 runs (174 atoms): 421 to 807 s each on 16 vCPUs (AMD EPYC, Intel Xeon)."]}